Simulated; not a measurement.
{"formula": "Sr2Pd5In4", "space_group": "Fmmm", "property": "electric field gradients and quadrupole couplings", "method": {"name": "r²SCAN", "program": "our DFT code", "known_error": "In our tests on 74 crystals, 83 quadrupole couplings of various elements lay typically 10% from the measured ones, and within 25% four times in five, though small ones can be far off."}, "notes": ["The gradients are for atoms at rest. Vzz is the tensor's principal value of largest size. A coupling is the size of eQVzz/h, for the isotope's tabulated quadrupole moment Q (Stone, IAEA, INDC(NDS)-0833, 2021). A site's number counts its element's sites in the structure's order.", "Spin–orbit coupling is left out, which can move the gradients at and beside In. In our tests it moved some heavy elements' by next to nothing, and Bi's in Bi₂Se₃ by over half."], "caution": "Some of these results are doubtful; see the notes after them.", "values": {"sites": {"Sr": {"Vzz_1e21_V_per_m2": 2.97, "asymmetry": 0.89, "isotope": "87Sr", "quadrupole_coupling_size_MHz": 21.9, "highest_NQR_line_MHz": 3.4}, "Pd1": {"Vzz_1e21_V_per_m2": -4.33, "asymmetry": 0.03, "isotope": "105Pd", "quadrupole_coupling_size_MHz": 69.0, "highest_NQR_line_MHz": 20.7}, "Pd2": {"Vzz_1e21_V_per_m2": -5.87, "asymmetry": 0.21, "isotope": "105Pd", "quadrupole_coupling_size_MHz": 93.6, "highest_NQR_line_MHz": 27.8}, "Pd3": {"Vzz_1e21_V_per_m2": 7.05, "asymmetry": 0.53, "isotope": "105Pd", "quadrupole_coupling_size_MHz": 113, "highest_NQR_line_MHz": 32.2}, "In": {"Vzz_1e21_V_per_m2": -14.0, "asymmetry": 0.43, "Vzz_axis": "at 34° to its shortest bond (to Pd)", "isotope": "115In", "quadrupole_coupling_size_MHz": 262, "highest_NQR_line_MHz": 43.0}}}, "structure": {"cell": {"a": 6, "b": 10.127, "c": 16.483}, "sites": [["Sr", "8i", 0, 0, 0.3722], ["Pd", "4a", 0, 0, 0], ["Pd", "8e", 0.25, 0.25, 0], ["Pd", "8f", 0.25, 0.25, 0.25], ["In", "16m", 0, 0.1612, 0.1283]], "relaxed_in": "r²SCAN", "starting_structure": "a calculated one from the Alexandria database"}, "ground_state": {"method": "r²SCAN", "program": "our DFT code", "energy_above_hull_meV_per_atom": 62, "magnetic_order": "none"}, "notes_on_the_results": {"notes": ["By Löwdin's projections, In's p orbital along the axis of Vzz holds 0.81 electrons, and the two across it 0.69 each on average. These counts move charge from anions to cations, so they compare only between sites with like neighbours, and to about 0.03 electron. In our tests an imbalance of under 0.2 electron followed the gradient poorly.", "The gradient at Pd1, Pd2 and Pd3 is what is left of large parts that cancel. In our repeats of gradients over 0.3 × 10²¹ V/m² that passed our other checks, our DFT code's and VASP's sizes differed by over a quarter at 3 of 36 sites of Pd and 12 of 55 of Pt.", "At Sr, Pd1, Pd2 and Pd3, a coarser mesh of k-points may change the gradient by up to a quarter, or by 0.04 × 10²¹ V/m² where it is small.", "Where the asymmetry is near 1, Vzz's sign and axis say little."]}, "run_times": {"this_property": ["Our DFT code, r²SCAN single point with electric field gradients (11 atoms, 768 k-points): 16 s on 16 vCPUs (AMD EPYC).", "Our DFT code, r²SCAN single point with electric field gradients (11 atoms, 375 k-points): 28 s on 4 vCPUs (AMD EPYC).", "Our DFT code, r²SCAN single point (11 atoms, 375 k-points): 43 s on 4 vCPUs (AMD EPYC).", "Together these used 9.0 vCPU-minutes."]}}